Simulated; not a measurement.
{"formula": "SnGe2Si", "space_group": "I-42d", "property": "refractive index and optical absorption", "method": {"name": "r²SCAN by independent particles, moved to HSE06's gap, without excitons, local fields, phonons or spin–orbit coupling", "program": "dft", "known_error": "In our tests on 54 crystals with direct gaps over 1.2 eV, it missed the refractive index measured below the gap by 3% on average, while Abbe numbers were about a quarter too high, and absorption near the edge was often only half the measured."}, "caution": "Some of these results are doubtful; see the notes after them.", "values": {"refractive_index_at_long_wavelengths": 3.87, "electronic_permittivity": 14.9, "refractive_index_at_589_nm": 5.71, "refractive_index_at_589_nm_by_polarisation": {"across c": 5.65, "along c": 5.84}, "birefringence_at_long_wavelengths": 0.038, "birefringence_at_589_nm": 0.19, "abbe_number": null, "onset_of_direct_absorption_at_1_per_μm_eV": 1.2, "onset_above_band_gap_eV": 0.24, "onset_of_direct_absorption_at_10_per_μm_eV": 2.03, "direct_absorption_at_589_nm_per_μm": 17, "efficiency_of_an_ideal_solar_cell_0.5_μm_thick_by_direct_absorption_percent": 24.2}, "structure": {"cell": {"a": 5.837, "c": 11.575}, "sites": [["Sn", "4a", 0, 0, 0], ["Ge", "8d", 0.2837, 0.25, 0.125], ["Si", "4b", 0, 0, 0.5]], "relaxed_in": "r²SCAN", "starting_structure": "a calculated one from the Alexandria database"}, "ground_state": {"method": "r²SCAN", "program": "dft", "energy_above_hull_meV_per_atom": 38, "magnetic_order": "none"}, "notes_on_the_results": {"notes": ["Every transition is moved up by 0.27 eV, which makes the least direct gap 1.05 eV, as in HSE06. The band gap in HSE06 is 0.96 eV, and without phonons nothing is absorbed between the two.", "The transition across r²SCAN's least direct gap, at Γ, is allowed: its Kane energy 2|p|²/m is 3.15 eV, as a mean over polarisations (0.00 across c and 9.4 along c). Several states lie at each end, and the Kane energy is summed over those at one end. Another strong transition lies only 0.06 eV higher, and isn't counted.", "The polarisations' onsets lie close together: their spread, from where one reaches 1 per μm to where all do, is 0.04 eV.", "Up to 8 eV, the mean ε₂, smoothed, has a peak of 27 at 3.9 eV.", "Light of 589 nm lies above the direct gap, so the index there is the real part of a complex one, which we haven't tested and which can change fast with the wavelength. The mean index doesn't rise from 656 nm to 486, where it is 4.93 and 4.47, so it has no Abbe number.", "Sunlight (AM1.5G) offers 50.2 mA/cm² above the band gap of 0.96 eV, of which a film 500 nm thick on a mirror, with no reflection at its front, absorbs 39.3 by direct transitions. With only the radiative loss of a perfect absorber with that gap, a film's efficiency would be 24.2%.", "Spin–orbit coupling, which is left out, narrows the least direct gap by 0.10 eV, and may move the onsets by as much.", "The onsets share the error of HSE06's gap. In our tests on 27 semiconductors to which it gave under 1 eV, HSE06 missed the measured gap by 0.2 eV on average.", "The remaining notes are on the crystal's structure and ground state.", "At its size, the gap in r²SCAN is typically 20 to 40% too narrow, by our tests, and can be under half the real one."]}, "run_times": {"this_property": ["HSE06 single point with band energies (8 atoms, 75 k-points, bands at 6 k-points): 27 s on 16 vCPUs (AMD EPYC).", "r²SCAN single point with independent-particle optics, 2 runs (8 atoms, 200 k-points): 13 s (1 k-point for the optics, 13 empty bands) and 2.7 min (37 empty bands) on 4 vCPUs (AMD EPYC).", "Together these used 19 vCPU-minutes."]}}